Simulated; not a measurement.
{"formula": "Zr2NbGe2", "space_group": "P4/mbm", "property": "relaxed structure and formation energy", "method": {"name": "r²SCAN", "program": "dft", "known_error": "On alloys and other crystals with few anions or none in our tests, it missed measured formation enthalpies by 0.05 eV per atom and volumes by 1.5% on average. Its competing phases and elements may have used one too. Put on one zero, their energies agreed within 0.13 meV per atom in nine of ten, but about one magnetic run in fifty ended in another state."}, "notes": ["A learned potential took the relaxation's first steps, and DFT finished it. No distortion of lower symmetry was looked for, except any that an order of spins or orbitals brings, so the crystal may be unstable against one.", "The hull is built from a list of measured and predicted phases of these elements, in the same method. Most of those were relaxed by a learned potential and then loosely by DFT, which in a few left the potential's cell as it was.", "In our tests the cohesive energies of 22 transition metals missed by 0.4 eV per atom on average, and a compound carries its elements' errors in proportion.", "The states at the Fermi level are averaged over about 0.1 eV.", "The formation energy is relative to ω-Zr (lower in r²SCAN than its usual form), bcc Nb and diamond Ge.", "Our list of phases has no other structure of this formula, so none was compared."], "structure": {"cell": {"a": 6.988, "c": 3.788}, "sites": [["Zr", "4g", 0.1738, 0.6738, 0], ["Nb", "2b", 0, 0, 0.5], ["Ge", "4h", 0.3706, 0.8706, 0.5]], "relaxed_in": "r²SCAN", "before_relaxation": {"source": "a calculated one from the Alexandria database", "space_group": "P4/mbm", "cell": {"a": 7.018, "c": 3.8}, "sites": [["Zr", "4g", 0.1733, 0.6733, 0], ["Nb", "2b", 0, 0, 0.5], ["Ge", "4h", 0.3701, 0.8701, 0.5]]}}, "values": {"formation_energy_eV_per_atom": -0.834, "energy_above_hull_meV_per_atom": 17, "cohesive_energy_eV_per_atom": 5.95, "band_gap_eV": 0.0, "states_at_fermi_level_per_eV_per_atom": 0.38, "unenhanced_sommerfeld_coefficient_mJ_per_K2_per_mol_of_atoms": 0.9, "density_g_per_cm3": 7.55, "volume_Å3_per_atom": 18.5, "magnetic_order": "none", "dimensions_of_bonding": 3, "is_polar": false, "nearest_neighbours_Å": {"Ge–Ge": 2.56, "Zr–Ge": 2.71, "Nb–Ge": 2.74}, "neighbours": {"Zr": "6 Ge (2 at 2.71 and 4 at 2.86 Å), 4 Nb at 3.20 Å and 5 Zr (1 at 3.44 and 4 at 3.65 Å)", "Nb": "4 Ge at 2.74 Å and 8 Zr at 3.20 Å [distorted cuboctahedron]", "Ge": "1 Ge at 2.56 Å, 6 Zr (2 at 2.71 and 4 at 2.86 Å) and 2 Nb at 2.74 Å"}, "shortest_distances_of_other_pairs_Å": {"Nb–Nb": 3.79}, "lowest_mixture_of_other_formulas": [{"formula": "Zr4NbGe4", "space_group": "P4_12_12", "share_of_atoms": 0.6, "formation_energy_eV_per_atom": -0.9, "structure_is_by_analogy": true}, {"formula": "ZrNbGe", "space_group": "I4/mmm", "share_of_atoms": 0.4, "formation_energy_eV_per_atom": -0.777, "structure_is_by_analogy": true}], "energy_above_that_mixture_meV_per_atom": 17}, "notes_on_the_results": {"notes": ["The relaxed crystal is itself among the listed phases, one from Alexandria.", "No lower state came from starting with parallel or opposed spins."]}, "run_times": {"relaxation_and_ground_state": ["The learned potential PET-MAD, first guess at the structure, which DFT may not use (10 atoms): 11 s on 4 vCPUs (Intel Xeon).", "r²SCAN single point, 9 runs: from 6 s (10 atoms, 48 k-points, spin-polarised) to 30 s (20 atoms, 96 k-points, spin-polarised, light settings) on 4 vCPUs, summing to 2.4 min.", "r²SCAN single point, 2 runs (10 atoms, 225 k-points, spin-polarised, light settings): 3 s each on one H100 GPU.", "r²SCAN single point (20 atoms, 90 k-points, spin-polarised, light settings): 14 s on 16 vCPUs (AMD EPYC).", "r²SCAN relaxation, 2 runs (10 atoms, 4 steps): 19 s (192 k-points) and 25 s (450 k-points) on 4 vCPUs (Intel Xeon).", "r²SCAN single point with band energies (10 atoms, 224 k-points, bands at 138 k-points): 41 s on 4 vCPUs (Intel Xeon Platinum 8259CL).", "Together these used 20 vCPU-minutes and 5 s of an H100."]}}